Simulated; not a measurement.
{"formula": "Ca7Ag2Au2", "space_group": "Imm2", "property": "Bader charges", "method": {"name": "r²SCAN, with Bader's analysis of the density", "program": "our DFT code", "known_error": "In our tests on over 100 crystals, our DFT code's and VASP's mean charges of an element differed by 0.01 e in the median, and by about 0.3 e at most, in perchlorates, where our DFT code's match a calculation with all the electrons."}, "notes": ["Sites are numbered by element in the order of the structure's list, and are given only where an element's atoms differ by 0.05 e or more.", "A Bader charge is not an oxidation state: in a salt it's usually smaller, and in an alloy it also counts how the atoms share the space.", "Our own script averages the atoms' charges, and gives any maximum of the density on a bond between two like atoms of a non-metal or metalloid to those atoms.", "Electrons between the atoms, as in an electride, count as an atom's unless the density has a maximum there.", "The values leave out spin–orbit coupling."], "structure": {"cell": {"a": 4.25, "b": 15.786, "c": 9.694}, "sites": [["Ca", "2a", 0, 0, 0], ["Ca", "4d", 0, 0.1094, 0.4029], ["Ca", "4d", 0, 0.3176, 0.6177], ["Ca", "4d", 0, 0.3696, 0.2311], ["Ag", "4d", 0, 0.2372, 0.913], ["Au", "2a", 0, 0, 0.6694], ["Au", "2b", 0, 0.5, 0.7313]], "relaxed_in": "r²SCAN", "starting_structure": "a calculated one from the Alexandria database"}, "values": {"mean_charges_e": {"Ca": 1.28, "Ag": -2.26, "Au": -2.23}, "charges_of_unlike_sites_e": {"Ca1": 1.28, "Ca2": 1.31, "Ca3": 1.23, "Ca4": 1.31, "Au1": -2.11, "Au2": -2.35}, "mean_basin_volumes_Å3": {"Ca": 17.4, "Ag": 51.8, "Au": 50.0}}, "ground_state": {"method": "r²SCAN", "program": "our DFT code", "energy_above_hull_meV_per_atom": 28, "magnetic_order": "none"}, "run_times": {"this_property": ["Our DFT code, r²SCAN single point with Bader charges (11 atoms, 288 k-points): 62 s on 4 vCPUs (AMD EPYC)."]}}